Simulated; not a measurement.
{"subject": "Diffusion of one B adatom on Al(110)", "series": ["Adatoms on Al(110), in which the adatom changes", "B adatoms on metals' fcc (110) faces, in which the substrate's metal changes"], "substrate": "The cell has Al₈₄ and one adatom, in 11.28 × 11.97 Å at 90°, and is 24.0 Å high. It was cut from the fcc crystal (a = 3.990 Å in r²SCAN+rVV10), with close-packed rows along x, and its lowest 36 atoms are held. The clean slab was relaxed in each semilocal method, also from one random shake, which found nothing lower by over 0.02 eV. No other reconstruction was tried, whatever the real face does.", "method": {"r²SCAN+rVV10": "Plane-wave PAW in the DFT code, with a cutoff of 450 eV (the middle of a smooth one), 3 × 3 k-points centred on Γ, Gaussian smearing of 0.15 eV extrapolated to zero, and a dipole correction. Sites and saddles were run without spin, unless a test of each found a lower magnetic state. Each site and saddle is converged to 0.03 eV/Å on DFT's own forces, and each saddle's DFT curvature along its path is negative or nearly zero, unless a doubt says otherwise. Forces had an SCF tolerance of 1e-6 eV an atom, which is looser than the default. Each energy had the default, and the program's search for lower electronic states.", "PBEsol": "Converged in the same way at its own lattice constant (+0.6%), with a cutoff of 420 eV. Its points began at r²SCAN+rVV10's, and it had no search of its own for other sites or paths.", "RPBE": "Converged in the same way at its own lattice constant (+1.9%), with a cutoff of 420 eV. Its points began at r²SCAN+rVV10's, and it had no search of its own for other sites or paths.", "search": "The learned potential PET-MAD-S v1.6.0, corrected to this case's 17 r²SCAN+rVV10 points, proposed the structures. From 7 unlike places it found 4 sites and traced 7 paths between sites. Exchange with the surface's atoms isn't covered. Every energy here is DFT's, but which sites a saddle joins, and the stability of each point in other directions, rest on that corrected potential.", "left_out": "The energies have no zero-point or thermal part, and no spin–orbit coupling. The cell is neutral, and the surface has no defects but those named."}, "known_errors": ["Against 87 measured barriers on flat faces, mostly of metals, r²SCAN+rVV10's median error is 26% (0.08 eV), more often too high than too low, which misses our mark of 20%. Between cases that share an adatom or a substrate and differ by over 0.1 eV, it has the right order in 169 of 186 pairs, with a mean error of 47% of the mean difference. The measurements have errors too, and those of different laboratories sometimes differ severalfold. On the 67 that all three have, the median errors are 25% in r²SCAN+rVV10, 26% in PBEsol and 19% in RPBE.", "Against 26 measured adsorption energies of metal atoms, nearly all on metals, r²SCAN+rVV10's median error is 26% (0.53 eV; always guessing the measured median gives 15%), and it binds too strongly in 21. That misses our mark of 10%.", "A harder search from other starts, begun on another potential, was made for 24 random cases of this sort. It changed none of 31 barriers by over 0.03 eV, and 2 more had a value in only one of the searches. Rearranged structures are only met by chance, and it met one over 0.1 eV below the usual search's lowest in 1 of those cases. In one its lowest site was 1.6 eV (20%) higher.", "In 15 random cases on flat metals, two more layers with a finer k-mesh and more vacuum changed barriers by a mean of 0.01 eV (2% of their mean size) and at most 0.03 eV, and adsorption energies by a mean of 0.04 eV (1% or less of their mean size) and at most 0.14 eV. In 1 case the larger cell gave no barrier. In one more the two cells' lowest sites were unlike structures, 2.8 eV apart.", "In 11 random cases on flat metals, a wider cell changed barriers by a mean of 0.01 eV (3% of their mean size) and at most 0.07 eV, and adsorption energies by a mean of 0.04 eV (1% of their mean size) and at most 0.11 eV. In one more the two cells' lowest sites were unlike structures, 1.1 eV apart."], "meanings": "An adsorption energy is from the clean slab and the free atom, and is negative where the atom binds. A barrier for hopping is the highest saddle on the lowest route that was found from the adatom's lowest site to a copy of it, less that site's energy. A structure counts as rearranged, and not as a site, if an atom of the slab has left its place, or if the adatom lies over 2 Å below where it would touch the slab from above (by covalent radii).", "energies_eV": {"barrier for hopping, in the easiest direction": {"r²SCAN+rVV10": 0.713, "PBEsol": 0.651, "RPBE": 0.593}, "barrier for hopping, in any other direction": {"r²SCAN+rVV10": 1.095, "PBEsol": 1.083, "RPBE": 0.948}, "adsorption energy": {"r²SCAN+rVV10": -5.585, "PBEsol": -5.938, "RPBE": -5.167}}, "agreement_between_methods": ["The barrier for hopping spans 0.120 eV among these 3 methods, or 18% of their mean size.", "The adsorption energy spans 0.771 eV among these 3 methods, or 14% of their mean size.", "They agree on the sign of each energy that more than one of them gives."], "rates_per_second": {"about": "At 25, 100, 250 and 400 °C, for crossing one copy of that saddle from the site that its barrier counts from, by transition-state theory with no tunnelling or recrossing. Every method takes r²SCAN+rVV10's prefactors, which treat the adatom alone, on a held slab, as a quantum harmonic oscillator. The prefactors haven't been checked against measurements, and an error of 0.1 eV in a barrier changes a rate 49-fold at 25 °C and 5.6-fold at 400 °C.", "hopping, in the easiest direction": {"prefactor": "1.3e13, 1.2e13, 1.2e13, 1.2e13 (assumed to be that for hopping in any other direction, so these rates may be tenfold off or more)", "r²SCAN+rVV10": "1.1e1, 2.9e3, 1.6e6, 5.5e7", "PBEsol": "1.3e2, 2.0e4, 6.5e6, 1.6e8", "RPBE": "1.2e3, 1.2e5, 2.4e7, 4.4e8", "fastest_over_slowest": "1.1e2, 42, 14, 7.9"}, "hopping, in any other direction": {"prefactor": "1.3e13, 1.2e13, 1.2e13, 1.2e13 (from vibrations of 13.0, 14.1 and 15.0 THz at the site, and 11.5 and 19.9 THz across the saddle)", "r²SCAN+rVV10": "4.0e-6, 2.0e-2, 3.4e2, 7.7e4", "PBEsol": "6.3e-6, 2.9e-2, 4.5e2, 9.4e4", "RPBE": "1.2e-3, 2.0e0, 9.0e3, 9.6e5", "fastest_over_slowest": "3.1e2, 97, 26, 13"}}, "routes_in_r²SCAN+rVV10": {"barrier for hopping, in the easiest direction": "The route runs along the close-packed rows. On the corrected potential the route has 4 moves, of 0.9, 0.7, 0.7 and 0.9 Å, and advances by (-2.8, 0.0) Å.", "barrier for hopping, in any other direction": "The route runs across the close-packed rows. On the corrected potential the route has 2 moves, of 2.0 and 2.0 Å, and advances by (0.0, -4.0) Å."}, "sites_and_saddles_in_r²SCAN+rVV10": {"lowest site": {"place": "a hollow of the trough", "nearest_neighbours_A": "1 Al at 2.17, 4 Al at 2.19", "height_over_the_clean_slab's_outermost_atom_A": 0.59, "most_displaced_atom_of_the_slab": "Al, by 0.40 Å", "adatom's_Bader_charge_e": -3.24, "adatom's_Hirshfeld_moment_muB": 0.0, "change_in_the_work_function_eV": 0.12, "atoms_around_the_adatom_A": "B 0.00 0.00 0.00; Al 0.00 0.00 -2.17; Al 1.41 1.62 -0.45; Al -1.41 1.62 -0.45; Al -1.41 -1.62 -0.45; Al 1.41 -1.62 -0.45; Al -2.90 0.00 -2.09; Al 2.91 0.00 -2.09; Al 0.00 3.80 -1.59; Al 0.00 -3.80 -1.59; Al -1.42 -2.02 -3.34; Al -1.42 2.02 -3.34; Al 1.42 -2.02 -3.34; Al 1.42 2.02 -3.34"}, "saddle of the hop in the easiest direction": {"energy_over_the_lowest_site_eV": 0.713, "place": "0.4 Å from a long bridge, in the trough", "nearest_neighbours_A": "1 Al at 2.07, 2 Al at 2.10, 1 Al at 2.24", "height_over_the_clean_slab's_outermost_atom_A": 0.18, "most_displaced_atom_of_the_slab": "Al, by 0.32 Å", "adatom's_Bader_charge_e": -2.78, "adatom's_Hirshfeld_moment_muB": 0.0, "change_in_the_work_function_eV": 0.09, "adatom's_rough_share_of_the_motion_along_the_path": 0.3, "atoms_around_the_adatom_A": "B 0.00 0.00 0.00; Al -0.50 2.01 0.03; Al 1.22 -0.22 -1.70; Al -0.28 -2.08 -0.06; Al -1.75 -0.09 -1.39; Al 2.38 1.71 -0.15; Al 2.59 -2.18 -0.17; Al -0.34 1.88 -2.94; Al -0.34 -2.17 -2.97; Al -3.29 1.93 -0.14; Al -3.19 -2.15 -0.16; Al 1.06 3.78 -1.36"}, "saddle of the hop in another direction": {"energy_over_the_lowest_site_eV": 1.095, "place": "0.9 Å from a short bridge, on a row", "nearest_neighbours_A": "2 Al at 2.03, 1 Al at 2.16", "height_over_the_clean_slab's_outermost_atom_A": 0.72, "most_displaced_atom_of_the_slab": "Al, by 0.40 Å", "adatom's_Hirshfeld_moment_muB": 0.0, "change_in_the_work_function_eV": 0.19, "adatom's_rough_share_of_the_motion_along_the_path": 0.61, "atoms_around_the_adatom_A": "B 0.00 0.00 0.00; Al -1.76 -0.85 -0.53; Al 1.76 -0.85 -0.53; Al 0.00 0.97 -1.93; Al 0.00 -2.68 -1.83; Al -1.41 3.03 -0.71; Al 1.41 3.03 -0.71; Al -2.88 1.13 -2.10; Al 2.88 1.13 -2.10; Al -1.44 -0.88 -3.47; Al 1.44 -0.88 -3.47"}}, "clean_surface": {"work_function_eV": {"r²SCAN+rVV10": 4.03, "PBEsol": 4.01, "RPBE": 3.91}}, "free_atom": {"moment_muB": {"r²SCAN+rVV10": 1.0, "PBEsol": 1.0, "RPBE": 1.0}}, "run_times": ["r²SCAN+rVV10 relaxation of a bulk metal in the DFT code (1 atoms): 7 s on 8 vCPUs (AMD EPYC).", "r²SCAN+rVV10 relaxation of a clean slab (84 atoms): 137 s on 16 vCPUs (AMD EPYC).", "search for sites and paths on the learned potential PET-MAD-S v1.6.0 (85 atoms): 890 s on 8 vCPUs (AMD EPYC).", "r²SCAN+rVV10 single points that steer the search in the DFT code, 2 runs (85 atoms): 13 to 16 s each on one H100.", "search for sites and paths on the learned potential PET-MAD-S v1.6.0, corrected to the DFT points so far, 2 runs (85 atoms): 356 to 359 s each on 8 vCPUs (AMD EPYC, Intel Xeon).", "r²SCAN+rVV10 points that settle a minimum, and its search for lower states, in the DFT code (85 atoms): 35 s on one H100.", "r²SCAN+rVV10 points that settle a saddle, and its search for lower states, in the DFT code, 3 runs (85 atoms): 34 to 41 s each on one H100.", "r²SCAN+rVV10 single point of a clean slab, with the search for lower states, in the DFT code (84 atoms): 140 s on 16 vCPUs (AMD EPYC).", "r²SCAN+rVV10 states of a free atom in the DFT code (1 atoms): 117 s on 8 vCPUs (AMD EPYC).", "r²SCAN+rVV10 single points for the adatom's vibrations in the DFT code, 2 runs (85 atoms): 17 to 18 s each on one H100.", "PBEsol relaxation of a bulk metal in the DFT code (1 atoms): 5 s on 8 vCPUs (AMD EPYC).", "PBEsol relaxation of a clean slab, 2 runs (84 atoms): 12 to 55 s each on 16 vCPUs (AMD EPYC).", "PBEsol single point of a clean slab, with the search for lower states, in the DFT code (84 atoms): 99 s on 16 vCPUs (AMD EPYC).", "PBEsol states of a free atom in the DFT code (1 atoms): 43 s on 8 vCPUs (AMD EPYC).", "PBEsol points that settle a minimum, and its search for lower states, in the DFT code (85 atoms): 21 s on one H100.", "PBEsol points that settle a saddle, and its search for lower states, in the DFT code, 3 runs (85 atoms): 29 to 48 s each on one H100.", "RPBE relaxation of a bulk metal in the DFT code (1 atoms): 6 s on 8 vCPUs (AMD EPYC).", "RPBE relaxation of a clean slab, 2 runs (84 atoms): 13 to 66 s each on 16 vCPUs (AMD EPYC).", "RPBE single point of a clean slab, with the search for lower states, in the DFT code (84 atoms): 122 s on 16 vCPUs (AMD EPYC).", "RPBE states of a free atom in the DFT code (1 atoms): 189 s on 8 vCPUs (Intel Xeon).", "RPBE points that settle a minimum, and its search for lower states, in the DFT code (85 atoms): 30 s on one H100.", "RPBE points that settle a saddle, and its search for lower states, in the DFT code, 3 runs (85 atoms): 27 to 40 s each on one H100."]}